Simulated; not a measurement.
{"formula": "FePd", "space_group": "Pmma", "property": "relaxed structure and formation energy", "method": {"name": "r²SCAN", "program": "dft", "known_error": "On magnetic metals in our tests, it missed measured formation enthalpies by 0.08 eV per atom and volumes by 2% on average. Its competing phases and elements may have used one too. Put on one zero, their energies agreed within 0.13 meV per atom in nine of ten, but about one magnetic run in fifty ended in another state."}, "notes": ["A learned potential took the relaxation's first steps, and DFT finished it. No distortion of lower symmetry was looked for, except any that an order of spins or orbitals brings, so the crystal may be unstable against one.", "The hull is built from a list of measured and predicted phases of these elements, in the same method. Most of those were relaxed by a learned potential and then loosely by DFT, which in a few left the potential's cell as it was.", "In our tests the cohesive energies of 22 transition metals missed by 0.4 eV per atom on average, and a compound carries its elements' errors in proportion.", "The states at the Fermi level are averaged over about 0.1 eV.", "The formation energy is relative to ferromagnetic bcc Fe and fcc Pd (ferromagnetic in r²SCAN, unlike the real metal; the moments lower it by about 10 meV per atom).", "r²SCAN puts the magnetic metals Cr, Fe and Co too low in energy beside many of their compounds, so one that has been made can seem unstable, most of all where that element is among its competing phases. In our tests, the formation energies of CoSb, Co₂P, Zr₂Co, HfCo₂, FeGe, FeSi and Cr₃Si lay about 0.1 to 0.2 eV per atom above measured ones, but those of Pt's alloys with Cr or Fe (CrPt₃, FePt, FePt₃ and Fe₃Pt) lay about as far below.", "r²SCAN can give a metal moments that are too large, or that the real one lacks, and can choose the wrong order."], "values": {"formation_energy_eV_per_atom": -0.08, "energy_above_hull_meV_per_atom": 44, "cohesive_energy_eV_per_atom": 4.46, "band_gap_eV": 0.0, "states_at_fermi_level_per_eV_per_atom": 0.62, "unenhanced_sommerfeld_coefficient_mJ_per_K2_per_mol_of_atoms": 1.47, "density_g_per_cm3": 9.77, "volume_Å3_per_atom": 13.79, "magnetic_order": "ferromagnetic", "kind_of_order_is_decided_in_this_method": true, "net_moment_μB_per_formula_unit": 3.53, "dimensions_of_bonding": 3, "is_polar": false, "nearest_neighbours_Å": {"Fe–Pd": 2.66}, "neighbours": {"Fe": "8 Pd (6 at 2.66 and 2 at 2.68 Å) and 4 Fe (2 at 2.68 and 2 at 2.81 Å) [anticuboctahedron]", "Pd": "8 Fe (6 at 2.66 and 2 at 2.68 Å) and 4 Pd (2 at 2.68 and 2 at 2.83 Å) [anticuboctahedron]"}, "lowest_mixture_of_other_formulas": [{"formula": "FePd2", "space_group": "I4/mmm", "share_of_atoms": 0.6, "formation_energy_eV_per_atom": -0.161, "structure_is_from": "Alexandria"}, {"formula": "Fe3Pd", "space_group": "P4/nmm", "share_of_atoms": 0.4, "formation_energy_eV_per_atom": -0.07, "structure_is_from": "our own calculations"}], "energy_above_that_mixture_meV_per_atom": 44}, "measured": ["Measured on Fe0.5Pd0.5 (alloy, Fm-3m): saturation moment per atom 1.604 μB.", "Measured on Fe0.5Pd0.5 (alloy, Fm-3m): saturation moment per atom 1.586 μB."], "structure": {"cell": {"a": 4.454, "b": 2.684, "c": 4.614}, "sites": [["Fe", "2e", 0.25, 0, 0.1856], ["Pd", "2f", 0.25, 0.5, 0.6884]], "relaxed_in": "r²SCAN", "before_relaxation": {"source": "a calculated one from the Alexandria database", "space_group": "Pmma", "cell": {"a": 4.387, "b": 2.7, "c": 4.677}, "sites": [["Fe", "2e", 0.25, 0, 0.1712], ["Pd", "2f", 0.25, 0.5, 0.6817]]}}, "notes_on_the_results": {"notes": ["Another structure of this formula, one from the Materials Project in space group P4/mmm, lies 37 meV per atom below the crystal. That structure has a formation energy of −0.118 eV per atom and 13.7 Å³ per atom, and is listed with 2 atoms in its primitive cell. On its own mesh of k-points, that structure's gap is zero in r²SCAN. The Materials Project or the COD lists a sample in that space group."]}, "run_times": {"relaxation_and_ground_state": ["The learned potential PET-OMat, first guess at the structure, which DFT may not use (4 atoms): 10 s on 4 vCPUs (AMD EPYC).", "r²SCAN single point, 14 runs: from 8 s (4 atoms, 792 k-points, light settings) to 29 s (8 atoms, 420 k-points, spin-polarised, light settings) on 4 vCPUs (AMD EPYC), summing to 4.1 min.", "r²SCAN single point, 7 runs (spin-polarised): from 9 s (8 atoms, 396 k-points, light settings) to 60 s (16 atoms, 968 k-points) on 16 vCPUs (AMD EPYC), summing to 2.3 min.", "r²SCAN relaxation, 6 runs (spin-polarised): from 14 s (8 atoms, 324 k-points, 7 steps) to 51 s (16 atoms, 168 k-points, 7 steps) on 16 vCPUs (AMD EPYC), summing to 2.7 min.", "r²SCAN single point (4 atoms, 792 k-points, spin-polarised, light settings): 24 s on 4 vCPUs (AMD EPYC).", "r²SCAN single point with band energies (4 atoms, 3,872 k-points, bands at 585 k-points, spin-polarised): 15 s on 16 vCPUs (AMD EPYC).", "Together these used 1.7 vCPU-hours."]}}